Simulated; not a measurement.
{"formula": "EuRu4Sb12", "space_group": "Im-3", "property": "relaxed structure and ground state", "method": {"name": "r²SCAN+D4", "program": "dft", "in_general": "The crystal is relaxed with density functional theory in a plane-wave PAW code, using r²SCAN+D4, with spin. That is r²SCAN, a meta-GGA functional, with the D4 correction for dispersion forces. DFT starts from a learned potential's guess (PET-MAD or PET-OMat) where that lies near the starting structure, and from the starting structure too where the guess goes far. A few collinear magnetic orders are tried wherever a moment survives, and the relaxation keeps the starting symmetry unless such an order lowers it. All this is at 0 K, for perfectly ordered crystals, without zero-point energy, spin–orbit coupling or a Hubbard U. D4 adds an attraction between pairs of atoms, whose strength goes by their elements, their numbers of neighbours and their estimated charges, and a term for triples. For many elements the pairs' strength can change abruptly with the number of neighbours, which put steps of up to 40 meV per atom in the energies of their measured crystals as we scaled the cells. Such steps turned up with Be, Na, Mg, K, Ca, Cr, Mn, Fe, Co, Ni, Rb, Sr, Tc, Ru, Pd, In, Sn, Cs, Ba, Eu, Re, Os, Tl and Pb, though seldom with some of them. Smaller ones, of up to about 7 meV per atom, also turned up with some of the other elements, most often Mo and W.", "caveats": ["r²SCAN puts Eu's filled 4f levels too high, which narrows the gap of a compound of divalent Eu or closes it, and its volume can be 5% too small. It also binds trivalent Eu too weakly, by about 0.6 eV for each Eu atom beyond its usual error, in our test against measurement."]}, "notes": ["r²SCAN puts Eu's filled 4f levels too high, which narrows the gap of a compound of divalent Eu or closes it, and its volume can be 5% too small. It also binds trivalent Eu too weakly, by about 0.6 eV for each Eu atom beyond its usual error, in our test against measurement.", "The dispersion term of r²SCAN+D4 can change abruptly with an atom's number of neighbours. As we scaled measured crystals' cells, this put steps of up to 19 meV per atom in the energies of some with Ru, and of up to 4 meV per atom in the energies of some with Eu. We didn't check this crystal or its elements' references for such a step. One could make its cell and energy wrong."], "caution": "Some of these results are doubtful; see the notes after them.", "values": {"volume_Å3_per_atom": 23.72, "density_g_per_cm3": 8.31, "formation_energy_eV_per_atom": -0.378, "band_gap_eV": 0.0, "magnetic_order": "ferromagnetic", "net_spin_moment_μB_per_formula_unit": 6.42, "largest_atomic_spin_moment_μB": 6.86}, "structure": {"cell": {"a": 9.308}, "sites": [["Eu", "2a", 0, 0, 0], ["Ru", "8c", 0.25, 0.25, 0.25], ["Sb", "24g", 0, 0.158, 0.3422]], "relaxed_in": "r²SCAN+D4", "starting_structure": "a calculated one from the Materials Project", "before_relaxation": {"space_group": "Im-3", "cell": {"a": 9.341}, "sites": [["Eu", "2a", 0, 0, 0], ["Ru", "8c", 0.25, 0.25, 0.25], ["Sb", "24g", 0, 0.1584, 0.3419]]}}, "notes_on_the_results": {"notes": ["Relaxed EuRu₄Sb₁₂: space group Im-3, 17 atoms in the primitive cell, 23.72 Å³ per atom, 8.31 g/cm³", "Neighbours: Eu has 12 Sb at 3.51 Å. Ru has 6 Sb at 2.62 Å [octahedron, angles 84 to 96°]. Sb has 2 Ru at 2.62 Å (125° apart), 2 Sb at 2.94 Å and 1 Eu at 3.51 Å [4 more Sb at 3.51 Å].", "Formation energy: −0.378 eV per atom, from distorted bcc Eu (space group Cmme, antiferromagnetic in r²SCAN+D4), hcp Ru (space group P6_3/mmc) and rhombohedral Sb (space group R-3m).", "Magnetism: undecided, since the lowest states are too close to rank with confidence. One has opposed spins and no net moment, and the results here are for another, which is ferromagnetic, with a net moment of 6.42 μB per formula unit (μ₀M = 0.186 T). The moments within atomic spheres, whose radii are about 0.4 of each atom's shortest bond and so grow with it, are Eu 6.86, Ru −0.07 μB.", "This is the lowest state found from three collinear starts. On the structure relaxed from parallel spins, rougher runs with fewer k-points give the states these energies in meV per Eu, by the share of Eu–Eu pairs that are opposed: parallel, 0; all at 8.06 Å, +2.2; half at 8.06 Å, +7.9. With the full k-points, and relaxed only where that promised a gain, the best other state lies 3.2 meV per Eu higher.", "Band gap (r²SCAN+D4): none, so it is a metal. The density of states at the Fermi level, averaged over about 0.1 eV, is 0.56 per eV per atom. Its spin polarisation is 28%, in favour of the majority spin."]}, "run_times": {"this_calculation": ["r²SCAN+D4 single point, 3 runs (17 atoms, spin-polarised): from 16 s (3×3×3 k-mesh) to 27 s (108 k-points, light settings) on 4 vCPUs (Intel Xeon), summing to 67 s.", "r²SCAN+D4 single point, 5 runs (spin-polarised): from 8 s (17 atoms, 128 k-points, light settings) to 95 s (34 atoms, 64 k-points, light settings) on 16 vCPUs, summing to 2.6 min.", "r²SCAN+D4 relaxation (17 atoms, 5×5×5 k-mesh, spin-polarised, 5 steps): 28 s on 16 vCPUs (Intel Xeon).", "r²SCAN+D4 single point with band energies (17 atoms, 6×6×6 k-mesh, bands at 35 k-points, spin-polarised): 16 s on 16 vCPUs (AMD EPYC).", "Together these used 58 vCPU-minutes."]}}